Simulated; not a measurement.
{"formula": "Al(OH)3", "space_group": "P2_1/c", "property": "effective masses", "method": {"name": "r²SCAN+rVV10 without spin–orbit coupling or phonons, as the bare bands' conductivity masses, averaged over each edge's carriers at 300 K", "program": "The DFT code and BoltzTraP2 26.3.1", "known_error": "We have no test on bands as narrow as its holes', whose masses depend strongly on the functional, and whose real carriers often hop as small polarons, while in our tests the electrons' masses of 12 semiconductors were 8% off HSE06's."}, "notes": ["The layers lie in the bc plane.", "A carrier's mass is the harmonic mean over directions.", "The distance to the next band is the least at one k-point, among the states within 0.1 eV of the edge.", "The remaining notes are on the crystal's structure and ground state.", "The gap in r²SCAN+rVV10 is typically 20 to 30% too narrow, by our tests."], "structure": {"cell": {"a": 4.814, "b": 8.611, "c": 5.038, "beta": 107.03}, "sites": [["Al", "4e", 0.027, 0.1659, 0.0431], ["O", "4e", 0.1781, 0.669, 0.188], ["O", "4e", 0.2297, 0.5177, 0.6941], ["O", "4e", 0.2593, 0.1971, 0.8094], ["H", "4e", 0.2245, 0.5399, 0.8821], ["H", "4e", 0.3853, 0.1162, 0.7764], ["H", "4e", 0.3868, 0.6805, 0.2539]], "relaxed_in": "r²SCAN+rVV10", "starting_structure": "a calculated one from the Materials Project"}, "values": {"electron_mass_mₑ": 0.45, "electron_masses_by_direction_mₑ": {"at 17° from [101]": 0.44, "across that direction": 0.46}, "electron_mass_within_layers_mₑ": 0.46, "electron_density_of_states_mass_mₑ": 0.45, "effective_density_of_conduction_states_at_300_K_per_cm3": 7.5e+18, "conduction_bottom_at": "Γ", "distance_to_the_next_conduction_band_eV": 2.09, "hole_mass_mₑ": 7.6, "hole_masses_by_direction_mₑ": {"along [101]": 5.2, "along b": 9.6, "at 3° from [10−1]": 10}, "hole_mass_within_layers_mₑ": 8.4, "hole_density_of_states_mass_mₑ": 14, "effective_density_of_valence_states_at_300_K_per_cm3": 1.3e+21, "valence_top_at": "Γ", "distance_to_the_next_valence_band_eV": 0.0}, "ground_state": {"method": "r²SCAN+rVV10", "program": "dft", "energy_above_hull_meV_per_atom": 15, "magnetic_order": "none"}, "notes_on_the_results": {"notes": ["The remaining notes are on the crystal's structure and ground state.", "The crystal lies 15 meV per atom above another structure of this formula, one from the Materials Project in space group P2_12_12_1."]}, "run_times": {"this_property": ["r²SCAN+rVV10 single point with band energies, 5 runs (28 atoms, 48 k-points): from 6 s (bands at 90 k-points) to 18 s (bands at 320 k-points) on 16 vCPUs (AMD EPYC), summing to 61 s.", "r²SCAN+rVV10 single point with band energies (28 atoms, 48 k-points, bands at 1 k-point): 11 s on 4 vCPUs (AMD EPYC).", "BoltzTraP2, band interpolation and Boltzmann transport (28 atoms, 7 bands, 601 irreducible k-points): 7 s on 4 vCPUs (AMD EPYC).", "Together these used 17 vCPU-minutes."]}}